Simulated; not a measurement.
{"step": "NiCp(NO)* → Ni(cyclo[CCHCHCHCH])(NO)* + H*", "covered_by": "Cl*, 4 in the cell, or 3.8 a nm²", "abbreviations": {"Cp": "cyclopentadienyl, C5H5"}, "face": "δ-Ni₂Si(100)", "about": "Part of a network of reactions for the thermal atomic layer deposition of Ni2Si on itself. The slab was cut from the crystal at rev-vdW-DF2's lattice (a = 5.016, b = 3.715, c = 7.040 Å), and is 6.9 Å thick, with its lowest 44% of atoms held and Ni outermost. In rev-vdW-DF2 it had the lowest surface energy, by only 1 to 3%, of 57 endings of 9 low-index faces that aren't polar, each in its smallest cell, at chemical potentials midway between those of the film's equilibria with its two neighbouring solids. In rev-vdW-DF2's tests of this slab with Cl, CO and an adatom, a finer k-mesh than the energies' moved an energy of adsorption by up to 0.007 eV (0.5%), a wider cell (where the site was the same) by 0.009 eV (0.7%), and more held layers by 0.07 eV (5.0%), where the percentages are of those energies' mean size. The film is taken to be this form of the crystal, though it may grow in another, or be amorphous.", "method": "Plane-wave PAW DFT in our DFT code. rev-vdW-DF2 made the structures and vibrations, from starts that learned potentials proposed, and r²SCAN+rVV10, optB88-vdW and RPBE are single points on those structures. optB88-vdW is close kin to rev-vdW-DF2, so their agreement shows little. RPBE has no dispersion, so it binds large fragments too weakly, to the slab and to each other. A star marks what is adsorbed. Energies are electronic, with no zero-point energy unless they say so. PET-MAD ran with D3 dispersion. The slab is Ni48Si24, with its lowest 32 atoms held, in a cell of 1.05 nm² by 25 Å, with a dipole correction. Its k-mesh is 2×2 shifted for structures and 3×3 for energies, which are extrapolated from a Gaussian smearing of 0.2 eV. Each energy had a search for lower electronic states. rev-vdW-DF2's also tested for a magnet, and the other methods have spin only where it found one. In a bond or a structure the slab's atoms are marked (s) and the layer's (l), and z is from the slab's highest atom under the layer alone. Atoms count as bonded within 1.22 times the sum of their covalent radii plus 0.1 Å, and hollows of different stacking aren't told apart. Wavenumbers are with the slab held still, so by the reduced mass the stretch of a bond to one of its atoms is too low, by up to about half where that atom is much the lighter. The layer is held still too, so the stretch of a heavy atom's bond to one of its light atoms can be several times too low. The layer's copies are spectators, and whatever the equation names is added to them. Every structure has that same count, which stay whole on the slab but are arranged anew, and its energy is taken against the layer alone, as its own search arranged it, which needn't be the lowest way. What is added can squeeze the spectators into the rest of a small cell, which can cost more than on a wide face at this coverage. Only a metal atom that is added, bare or in a complex, may bond to spectators, and not if one of its ligands is their like. Any other bond to one counts as another species, and so as another step. Whether such a layer would form, or last at a process's temperature, isn't tested here. Each reactant and product is at its lowest found, in a cell of its own with the whole layer. But NiCp(NO)* was sought by landing the free molecule, so a lower form may lie behind a barrier. A path may pass through such a form, and the values still count from the given one.", "the_layer_alone_in_rev-vdW-DF2": {"copies_by_their_bonds": {"Cl to 2 Ni": 4}}, "search": "The learned potential PET-MAD began 18 scans and 40 guesses with the bonds half made, tried tops in 64 further arrangements of the spectators, and refined the lowest. DFT tried 2 of its lowest paths, and a lower one may exist. Moves between sites, of the spectators too, are taken to be faster than the step.", "known_errors": ["Against 15 barriers of small molecules on Ru, Rh, Ir and NiAl, derived from measurements (three are those of functionals that match molecular beams, one of them RPBE), the mean absolute error was 0.41 eV (46% of the mean size) in rev-vdW-DF2, 0.50 (55%) in r²SCAN+rVV10, 0.35 (39%) in optB88-vdW and 0.16 (18%) in RPBE. On average rev-vdW-DF2 put the 7 from the gas 0.56 eV (77%) too low, the 5 splittings on the surface 0.29 eV (31%) too low and the 3 recombinations 0.28 eV (22%) too high. In rev-vdW-DF2, 29 differences between them of over 0.2 eV (0.87 on average) were 58% off, and 86% had the right sign. So rev-vdW-DF2 missed our pass mark (0.2 eV and 25%, with differences under 50% off and 85% right in sign). RPBE met it. Trends between faces are barely tested. No measured case had a halogen, a precursor or a large ligand, or was on Mo or a silicide.", "In all 26 whole reactions that were checked against tabulated enthalpies (of metal halides, carbonyls and RuO₄), all four methods put the way from the gaseous precursor to the film too far uphill, by a mean 1.6 to 1.9 eV a molecule (47% to 57% of the mean size). Their spread doesn't show this error, and how it's shared among the steps is unknown.", "That check is of clean faces. Among spectators only two values were checked, water's binding among O on Ru and CO's barrier to burning among O on Rh (with 0.44 of a layer, against the measured 0.5), and the mean absolute error was 0.18 eV (20% of the mean size) in rev-vdW-DF2, 0.33 (37%) in r²SCAN+rVV10, 0.18 (21%) in optB88-vdW and 0.27 (30%) in RPBE. These are too few for a pass.", "A lower arrangement may exist. A fragment that is no step's reactant has seldom had such a start.", "Of 161 random states and tops on covered faces, a search twice as long from another seed found one lower by over 0.1 eV for 29 (18%), by 1.12 eV at most, and only a higher one for 25. It found one for 1 of the 2 that had none.", "In 14 random cases with no spin in the narrower cells, VASP's r²SCAN+rVV10 gave the saddles' heights over their two ends within 0.008 eV of this program's on average (1.0% of their mean size), and 0.04 eV at worst."], "outcome": "In DFT a rough band between a minimum of the reactants and one of the products showed no saddle above both, so the top is the highest minimum on it.", "top_above_the_reactants_eV": {"covered": {"rev-vdW-DF2": 1.51, "r²SCAN+rVV10": 1.48, "optB88-vdW": 1.54, "RPBE": 1.6, "range": "0.12 eV, 8% of their mean size (0.06 eV without RPBE)"}, "clean": {"rev-vdW-DF2": 1.07, "r²SCAN+rVV10": 1.05, "optB88-vdW": 1.21, "RPBE": 1.22}}, "top_above_the_free_molecule_eV": {"covered": {"rev-vdW-DF2": -1.04, "r²SCAN+rVV10": -1.52, "optB88-vdW": -1.04, "RPBE": 1.11, "range": "2.63 eV, 223% of their mean size (0.48 eV without RPBE)", "signs": "differ, but only by RPBE's"}, "clean": {"rev-vdW-DF2": -1.87, "r²SCAN+rVV10": -2.22, "optB88-vdW": -1.66, "RPBE": -0.12}}, "rise_of_the_top_from_the_clean_face_eV": {"rev-vdW-DF2": 0.82, "r²SCAN+rVV10": 0.7, "optB88-vdW": 0.62, "RPBE": 1.23, "range": "0.61 eV, 72% of their mean size (0.20 eV without RPBE)", "signs": "agree"}, "entrance": "PET-MAD pressed the molecule through the layer onto the slab and lifted it off in several ways, and DFT relaxed only the highest point of the lowest one or two, with the height of its centre held and springs that keep its bonds from stretching far, which can raise it. A point whose layer then moved by over 0.8 Å is passed over, so the easiest way in may be lower. It lay 3.0 Å from the slab, and at -0.48 eV against the free molecule in rev-vdW-DF2. So no clear barrier over the gas was seen, but the potential may hide one further in. The layer moved by up to 0.3 Å in that relaxation, so a point further in may lie higher.", "rates": {"about": "By transition-state theory, at kT/h over the highest in free energy of the top and the two sides, with no tunnelling, diffusion or count of equivalent paths. Where two fragments meet, a constant is per site, and is to be multiplied by both coverages. The adsorbate's atoms vibrate harmonically on a rigid slab, with imaginary modes and those under 50 cm⁻¹ raised to that, which understates the entropy of what is loosely bound. They leave out the layer's own vibrations and the entropy of its arrangements. The products apart have no energy here, so no rise to them is counted.", "°C": [200, 300, 400], "forward": {"rev-vdW-DF2_zero_point_change_to_the_top_eV": -0.16, "rev-vdW-DF2_prefactor_over_the_top_at_300_°C_per_s": "1.9e+13", "log10_rate_constant_per_s": {"rev-vdW-DF2": [-1.3, 1.4, 3.3], "r²SCAN+rVV10": [-0.9, 1.6, 3.5], "optB88-vdW": [-1.6, 1.1, 3.0], "RPBE": [-2.2, 0.6, 2.6], "range": [1.3, 1.0, 0.9], "range_without_RPBE": [0.7, 0.5, 0.5]}}, "from_the_gas": {"about": "Of an ideal gas that is trapped at every collision, and then either leaves or takes this step, on 15 sites a nm². It assumes a free way to where the path begins, which may be a ready hole in the layer, so the real chance may be orders of magnitude lower.", "collisions_per_site_and_s_at_10_Pa": [6500.0, 5900.0, 5500.0], "log10_chance_per_collision_if_the_way_in_is_free": {"rev-vdW-DF2": [0.0, 0.0, 0.0], "r²SCAN+rVV10": [0.0, 0.0, 0.0], "optB88-vdW": [0.0, 0.0, 0.0], "RPBE": [-15.0, -13.0, -11.6], "range": [15.0, 13.0, 11.6], "range_without_RPBE": [0.0, 0.0, 0.0]}}}, "in_rev-vdW-DF2": {"apart": {"NiCp(NO)*": "Ni to 4 Ni and 2 Si; C to 1 Ni (×4); N to 1 Ni"}, "along_the_path": {"before": {"eV_against_the_top_on_the_structures_mesh": -1.53, "parting_C10–H11_Å": 1.09, "bonded": "Ni to 4 Ni and 2 Si; C to 1 Ni (×4); N to 1 Ni"}, "top": {"eV_against_the_top_on_the_structures_mesh": 0.0, "parting_C10–H11_Å": 2.65, "bonded": "Ni to 4 Ni and 2 Si; C to 1 Ni (×3); H to 1 Ni and 1 Si; N to 1 Ni"}, "after": {"eV_against_the_top_on_the_structures_mesh": 0.0, "parting_C10–H11_Å": 2.65, "bonded": "Ni to 4 Ni and 2 Si; C to 1 Ni (×3); H to 1 Ni and 1 Si; N to 1 Ni"}}, "at_the_top": {"bonds_to_the_slab_Å": {"Ni1–Si(s)": [2.29, 2.48], "Ni1–Ni(s)": [2.47, 2.5, 2.61, 2.74], "C2–Ni(s)": [2.05], "C4–Ni(s)": [2.2], "C10–Ni(s)": [1.9], "H11–Ni(s)": [1.55], "H11–Si(s)": [1.86], "N12–Ni(s)": [1.83]}, "own_bonds_Å": {"C2–C4": 1.44, "C4–C6": 1.41, "Ni1–C8": 2.04, "C6–C8": 1.45, "C2–C10": 1.46, "C8–C10": 1.46, "Ni1–N12": 1.83, "N12–O13": 1.19}, "bader_charge_e": -0.76, "bader_charges_e": {"Ni1": 0.23, "C2": -0.17, "C4": -0.11, "C6": -0.04, "C8": -0.16, "C10": -0.19, "N12": -0.01, "O13": -0.37}, "work_function_eV": {"the_layer_alone": 5.83, "with_it": 5.08}, "wavenumbers_cm-1": "69 82 117 145 171 196 199 226 231 294 318 328 331 413 497 516 568 624 656 763 790 802 825 879 970 993 1037 1069 1108 1226 1256 1346 1385 1598 1614 3025 3098 3113 3127", "to_the_nearest_spectators_Å": ["H3–Cl(l) 2.59", "H3–Cl(l) 3.07", "O13–Cl(l) 3.17"], "structure_Å": "Ni1 0.00 0.00 0.45; C2 2.67 2.28 1.64; H3 3.29 3.18 1.62; C4 3.00 1.07 2.33; H5 3.97 0.82 2.76; C6 1.80 0.38 2.58; H7 1.72 -0.56 3.14; C8 0.69 1.11 2.02; H9 -0.31 1.11 2.47; C10 1.24 2.30 1.37; H11 -0.05 4.60 1.03; N12 -0.17 -1.61 1.31; O13 -0.36 -1.93 2.43; Ni(s) -0.58 -0.32 -1.96; Ni(s) 1.11 1.52 -1.36; Si(s) 1.78 -0.69 -0.81; Si(s) -1.10 1.92 -0.67; Ni(s) 0.07 -2.34 -0.35; Ni(s) -2.56 0.19 -0.49; Ni(s) 3.15 0.97 0.14; Ni(s) 0.44 3.46 0.10; Si(s) -0.13 5.63 -0.52; Cl(l) 5.83 3.57 1.28; Cl(l) 3.03 6.22 1.30; Cl(l) -3.11 -3.32 1.70"}}, "doubts": ["Some of these results are doubtful; see the notes after them."], "notes_on_the_results": {"doubts": ["NiCp(NO)* has a ring that lies on the surface, and holds its Ni by only one carbon, so it's well on the way to splitting.", "NiCp(NO)* on the clean face has a ring that lies on the slab, and holds its Ni by only one carbon, so it's well on the way to splitting.", "Another path has a saddle in rev-vdW-DF2, at +0.05 eV from this top."]}, "run_times": ["a search for a fragment's layers with the learned potential PET-MAD (86 atoms): 2,637 s on 16 vCPUs (AMD EPYC).", "anneals by molecular dynamics, and relaxations with a learned potential, and not DFT (76 atoms): 94 s on one shared H100.", "relaxations with a learned potential, and not DFT (76 atoms): 1 s on one shared H100.", "rev-vdW-DF2 relaxation of a slab in our DFT code, 5 runs (76 atoms): 39 to 133 s each on 16 vCPUs (AMD EPYC, Intel Xeon).", "rev-vdW-DF2 single point on a slab in our DFT code, with a search for lower electronic states, 4 runs (76 to 89 atoms): 23 to 630 s each on 16 vCPUs (AMD EPYC, Intel Xeon).", "a search for a fragment's poses with the learned potential PET-MAD (85 atoms): 647 s on 16 vCPUs (AMD EPYC).", "a search for a step's saddles with the learned potential PET-MAD, 2 runs (85 to 89 atoms): 1,396 to 2,061 s each on 16 vCPUs (AMD EPYC).", "a search for a fragment's poses among spectators with the learned potential PET-MAD (89 atoms): 814 s on 16 vCPUs (AMD EPYC).", "rev-vdW-DF2 search for a saddle and its ends in our DFT code, with the learned potential PET-MAD choosing the steps (89 atoms): 2,581 s on 16 vCPUs (AMD EPYC).", "r²SCAN+rVV10 single point on a slab in our DFT code, with a search for lower electronic states, 2 runs (76 to 89 atoms): 263 to 302 s each on 16 vCPUs (Intel Xeon).", "optB88-vdW single point on a slab in our DFT code, with a search for lower electronic states, 2 runs (76 to 89 atoms): 61 to 72 s each on 16 vCPUs (AMD EPYC, Intel Xeon).", "RPBE single point on a slab in our DFT code, with a search for lower electronic states, 2 runs (76 to 89 atoms): 53 to 94 s each on 16 vCPUs (AMD EPYC, Intel Xeon).", "rev-vdW-DF2 force constants of an adsorbate by finite differences in our DFT code, 3 runs (89 atoms): 394 to 1,749 s each on 16 vCPUs (AMD EPYC, Intel Xeon)."]}